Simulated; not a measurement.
{"subject": "Diffusion of one Co adatom on Cu(111) with Pb in a quarter of its top layer", "series": ["Adatoms on Cu(111) with Pb in a quarter of its top layer, in which the adatom changes", "Co adatoms on Cu(111), with a solute in a quarter of its top layer, in which the solute changes"], "substrate": "The cell has Cu₆₀Pb₄ and one adatom, in 10.07 × 10.07 Å at 60°, and is 21.7 Å high. It was cut from the fcc crystal (a = 3.561 Å in r²SCAN+rVV10), with close-packed rows along x, and its lowest 32 atoms are held. The added element's arrangement is a chosen model, p(2×2), and wasn't compared with others, such as mixed, clustered or misfitted ones. The clean slab was relaxed in each semilocal method, also from one random shake, which found nothing lower by over 0.02 eV. No other reconstruction was tried, whatever the real face does.", "method": {"r²SCAN+rVV10": "Plane-wave PAW in the DFT code, with a cutoff of 510 eV (the middle of a smooth one), 3 × 3 k-points centred on Γ, Gaussian smearing of 0.15 eV extrapolated to zero, and a dipole correction. Spin is collinear, with a free moment. Each site and saddle is converged to 0.03 eV/Å on DFT's own forces, and each saddle's DFT curvature along its path is negative or nearly zero, unless a doubt says otherwise. Forces had an SCF tolerance of 1e-6 eV an atom, which is looser than the default. Each energy had the default, and the program's search for lower electronic states.", "PBEsol": "Converged in the same way at its own lattice constant (+0.1%), with a cutoff of 420 eV. Its points began at r²SCAN+rVV10's, and it had no search of its own for other sites or paths.", "RPBE": "Converged in the same way at its own lattice constant (+3.2%), with a cutoff of 420 eV. Its points began at r²SCAN+rVV10's, and it had no search of its own for other sites or paths.", "search": "The learned potential PET-OMat-S v1.0.0, corrected to this case's 34 r²SCAN+rVV10 points, proposed the structures. From 10 unlike places it found 2 sites and traced 1 path between sites, and 5 exchanges with one surface atom, of which DFT followed the lowest if it came within about 0.6 eV of the hops. Every energy here is DFT's, but which sites a saddle joins, and the stability of each point in other directions, rest on that corrected potential.", "left_out": "The energies have no zero-point or thermal part, and no spin–orbit coupling. The cell is neutral, and the surface has no defects but those named."}, "known_errors": ["No measurement on a strained, capped, alloyed or partly covered metal was compared. Against 87 measured barriers on flat faces, mostly of metals, r²SCAN+rVV10's median error is 26% (0.08 eV), more often too high than too low, which misses our mark of 20%. Between cases that share an adatom or a substrate and differ by over 0.1 eV, it has the right order in 169 of 186 pairs, with a mean error of 47% of the mean difference. The measurements have errors too, and those of different laboratories sometimes differ severalfold. On the 67 that all three have, the median errors are 25% in r²SCAN+rVV10, 26% in PBEsol and 19% in RPBE.", "Against 26 measured adsorption energies of metal atoms, nearly all on metals, r²SCAN+rVV10's median error is 26% (0.53 eV; always guessing the measured median gives 15%), and it binds too strongly in 21. That misses our mark of 10%.", "A harder search from other starts, begun on another potential, was made for 24 random cases of this sort. It changed none of 31 barriers by over 0.03 eV, and 2 more had a value in only one of the searches. Rearranged structures are only met by chance, and it met one over 0.1 eV below the usual search's lowest in 1 of those cases. In one its lowest site was 1.6 eV (20%) higher.", "In 15 random cases on flat metals, two more layers with a finer k-mesh and more vacuum changed barriers by a mean of 0.01 eV (2% of their mean size) and at most 0.03 eV, and adsorption energies by a mean of 0.04 eV (1% or less of their mean size) and at most 0.14 eV. In 1 case the larger cell gave no barrier. In one more the two cells' lowest sites were unlike structures, 2.8 eV apart.", "In 11 random cases on flat metals, a wider cell changed barriers by a mean of 0.01 eV (3% of their mean size) and at most 0.07 eV, and adsorption energies by a mean of 0.04 eV (1% of their mean size) and at most 0.11 eV. In one more the two cells' lowest sites were unlike structures, 1.1 eV apart."], "meanings": "An adsorption energy is from the clean slab and the free atom, and is negative where the atom binds. A barrier for hopping is the highest saddle on the lowest route that was found from the adatom's lowest site to a copy of it, less that site's energy. A structure counts as rearranged, and not as a site, if an atom of the slab has left its place, or if the adatom lies over 2 Å below where it would touch the slab from above (by covalent radii). In an exchange the adatom takes a surface atom's place, and that atom becomes the adatom. Its barrier also counts from the lowest site.", "energies_eV": {"barrier for hopping, in the easiest direction": {"r²SCAN+rVV10": 0.59, "PBEsol": 0.627, "RPBE": 0.563}, "barrier for exchange with a surface atom": {"r²SCAN+rVV10": 1.05, "PBEsol": 1.091, "RPBE": 0.864}, "adsorption energy": {"r²SCAN+rVV10": -3.293, "PBEsol": -3.701, "RPBE": -2.592}}, "agreement_between_methods": ["The barrier for hopping spans 0.064 eV among these 3 methods, or 11% of their mean size.", "The adsorption energy spans 1.109 eV among these 3 methods, or 35% of their mean size.", "Of the easiest hop and exchange, the easiest hop is lower in r²SCAN+rVV10, PBEsol and RPBE.", "They agree on the sign of each energy that more than one of them gives."], "rates_per_second": {"about": "At 25, 100, 250 and 400 °C, for crossing one copy of that saddle from the site that its barrier counts from, by transition-state theory with no tunnelling or recrossing. Every method takes r²SCAN+rVV10's prefactors, which treat the adatom alone, on a held slab, as a quantum harmonic oscillator. The prefactors haven't been checked against measurements, and an error of 0.1 eV in a barrier changes a rate 49-fold at 25 °C and 5.6-fold at 400 °C.", "hopping, in the easiest direction": {"prefactor": "2.9e12, 2.9e12, 2.9e12, 2.9e12 (from vibrations of 3.4, 3.4 and 5.8 THz at the site, and 4.0 and 5.8 THz across the saddle)", "r²SCAN+rVV10": "3.1e2, 3.1e4, 6.1e6, 1.1e8", "PBEsol": "7.4e1, 1.0e4, 2.7e6, 5.9e7", "RPBE": "8.9e2, 7.3e4, 1.1e7, 1.8e8", "fastest_over_slowest": "12, 7.3, 4.1, 3"}, "exchange with a surface atom": {"prefactor": "2.9e12, 2.9e12, 2.9e12, 2.9e12 (assumed to be that for hopping in the easiest direction, so these rates may be tenfold off or more)", "r²SCAN+rVV10": "5.2e-6, 1.9e-2, 2.2e2, 4.0e4", "PBEsol": "1.1e-6, 5.4e-3, 9.0e1, 2.0e4", "RPBE": "7.3e-3, 6.3e0, 1.4e4, 9.9e5", "fastest_over_slowest": "6.9e3, 1.2e3, 1.5e2, 50"}}, "routes_in_r²SCAN+rVV10": {"barrier for hopping, in the easiest direction": "Routes of this height span the whole plane. On the corrected potential one of them has 2 moves, of 2.9 and 2.9 Å, and advances by (-2.5, 4.4) Å.", "barrier for exchange with a surface atom": "On the corrected potential the Pb atom that is pushed out ends 4.4 Å from where the adatom was."}, "sites_and_saddles_in_r²SCAN+rVV10": {"lowest site": {"place": "an fcc hollow (above no atom of the second layer)", "nearest_neighbours_A": "3 Cu at 2.39, 3 Pb at 2.99", "height_over_the_clean_slab's_outermost_atom_A": 0.82, "most_displaced_atom_of_the_slab": "Pb, by 0.12 Å", "adatom's_Bader_charge_e": 0.16, "adatom's_Hirshfeld_moment_muB": 2.03, "cell's_moment_muB": 1.93, "change_in_the_work_function_eV": -0.22, "atoms_around_the_adatom_A": "Co 0.00 0.00 0.00; Cu -1.29 -0.75 -1.87; Cu 0.00 1.50 -1.87; Cu 1.30 -0.75 -1.87; Pb 0.00 -2.90 -0.70; Pb -2.52 1.45 -0.70; Pb 2.52 1.45 -0.70; Cu 0.00 -1.47 -3.84; Cu -1.28 0.74 -3.84; Cu 1.28 0.74 -3.84"}, "saddle of the hop": {"energy_over_the_lowest_site_eV": 0.59, "place": "the site atop an atom", "nearest_neighbours_A": "1 Cu at 2.25, 1 Pb at 2.73, 1 Pb at 2.74", "height_over_the_clean_slab's_outermost_atom_A": 1.02, "most_displaced_atom_of_the_slab": "Cu, by 0.21 Å", "adatom's_Bader_charge_e": 0.21, "adatom's_Hirshfeld_moment_muB": 2.07, "cell's_moment_muB": 2.01, "change_in_the_work_function_eV": -0.24, "adatom's_rough_share_of_the_motion_along_the_path": 0.92, "atoms_around_the_adatom_A": "Co 0.00 0.00 0.00; Cu -0.03 0.03 -2.25; Pb 1.29 -2.26 -0.84; Pb -1.32 2.25 -0.83; Cu 2.44 -0.03 -1.98; Cu -1.23 -2.13 -1.99; Cu 1.19 2.18 -2.00; Cu -2.51 0.03 -2.00"}, "saddle of the exchange": {"energy_over_the_lowest_site_eV": 1.05, "nearest_neighbours_A": "1 Cu at 2.28, 1 Cu at 2.49, 1 Cu at 2.51, 1 Pb at 2.57", "height_over_the_clean_slab's_outermost_atom_A": 0.53, "most_displaced_atom_of_the_slab": "Pb, by 1.68 Å, with its neighbours 1 Cu at 2.54, 1 Co at 2.57, 1 Cu at 2.85, 1 Cu at 2.87 Å", "adatom's_Bader_charge_e": 0.12, "adatom's_Hirshfeld_moment_muB": 2.06, "cell's_moment_muB": 2.04, "change_in_the_work_function_eV": -0.1, "adatom's_rough_share_of_the_motion_along_the_path": 0.51, "atoms_around_the_adatom_A": "Co 0.00 0.00 0.00; Cu 0.75 1.29 -1.72; Cu -1.72 1.03 -1.47; Cu 1.77 -0.98 -1.48; Pb -1.23 -2.20 0.49; Cu -2.98 -1.07 -1.48; Cu 0.58 -3.14 -1.50; Cu -0.58 0.40 -3.57; Cu -0.57 3.36 -1.54; Cu 3.21 1.15 -1.54; Pb 1.91 3.28 -0.36; Cu 0.65 -1.75 -3.54; Cu 1.95 0.42 -3.60"}, "end of the exchange": {"nearest_neighbours_A": "2 Cu at 2.47, 2 Cu at 2.48, 2 Cu at 2.49, 1 Cu at 2.50, 2 Cu at 2.53, 1 Pb at 2.66", "height_over_the_clean_slab's_outermost_atom_A": -1.02, "most_displaced_atom_of_the_slab": "Pb, by 1.89 Å, with its neighbours 1 Co at 2.66, 1 Cu at 2.68, 1 Cu at 2.69 Å", "adatom's_Bader_charge_e": 0.07, "adatom's_Hirshfeld_moment_muB": 1.78, "cell's_moment_muB": 1.6, "change_in_the_work_function_eV": -0.04, "atoms_around_the_adatom_A": "Co 0.00 0.00 0.00; Cu 1.23 2.14 0.07; Cu -1.24 -2.13 0.07; Cu 1.24 -2.15 0.02; Cu 2.48 0.00 0.02; Cu 1.27 -0.73 -2.02; Cu 0.00 1.46 -2.02; Cu -1.26 -0.73 -2.02; Cu -1.25 2.20 -0.01; Cu -2.53 -0.02 -0.01; Pb -1.26 0.72 2.23; Cu -0.01 -2.91 -2.00; Cu 2.52 1.46 -2.00; Cu -2.52 1.46 -2.02"}, "other site 1": {"energy_over_the_lowest_site_eV": 0.031, "place": "an hcp hollow (above an atom of the second layer)", "nearest_neighbours_A": "3 Cu at 2.40, 3 Pb at 2.99", "height_over_the_clean_slab's_outermost_atom_A": 0.82, "most_displaced_atom_of_the_slab": "Pb, by 0.12 Å", "adatom's_Bader_charge_e": 0.17, "adatom's_Hirshfeld_moment_muB": 2.02, "cell's_moment_muB": 1.94, "change_in_the_work_function_eV": -0.22, "atoms_around_the_adatom_A": "Co 0.00 0.00 0.00; Cu 1.30 0.75 -1.87; Cu -1.30 0.75 -1.87; Cu 0.00 -1.50 -1.87; Pb 0.00 2.90 -0.71; Pb -2.52 -1.45 -0.71; Pb 2.52 -1.45 -0.71; Cu 0.00 0.00 -3.87"}}, "clean_surface": {"work_function_eV": {"r²SCAN+rVV10": 4.14, "PBEsol": 4.09, "RPBE": 3.82}}, "free_atom": {"moment_muB": {"r²SCAN+rVV10": 3.0, "PBEsol": 3.0, "RPBE": 3.0}}, "run_times": ["r²SCAN+rVV10 relaxation of a bulk metal in the DFT code (1 atoms): 8 s on 8 vCPUs (AMD EPYC).", "r²SCAN+rVV10 relaxation of a clean slab (64 atoms): 339 s on 16 vCPUs (AMD EPYC).", "search for sites and paths on the learned potential PET-OMat-S v1.0.0 (65 atoms): 166 s on 8 vCPUs (AMD EPYC).", "r²SCAN+rVV10 single points that steer the search in the DFT code, 8 runs (65 atoms): 18 to 38 s each on one H100.", "search for sites and paths on the learned potential PET-OMat-S v1.0.0, corrected to the DFT points so far, 5 runs (65 atoms): 223 to 275 s each on 8 vCPUs (AMD EPYC, Intel Xeon).", "r²SCAN+rVV10 points that settle a minimum, and its search for lower states, in the DFT code, 3 runs (65 atoms): 38 to 59 s each on one H100.", "r²SCAN+rVV10 points that settle a saddle, and its search for lower states, in the DFT code, 3 runs (65 atoms): 50 to 112 s each on one H100.", "r²SCAN+rVV10 single point of a clean slab, with the search for lower states, in the DFT code (64 atoms): 26 s on one H100.", "r²SCAN+rVV10 states of a free atom in the DFT code (1 atoms): 152 s on 8 vCPUs (AMD EPYC).", "r²SCAN+rVV10 single points for the adatom's vibrations in the DFT code, 2 runs (65 atoms): 38 to 70 s each on one H100.", "PBEsol relaxation of a bulk metal in the DFT code (1 atoms): 7 s on 8 vCPUs (AMD EPYC).", "PBEsol relaxation of a clean slab, 2 runs (64 atoms): 18 to 357 s each on 16 vCPUs (AMD EPYC, Intel Xeon).", "PBEsol single point of a clean slab, with the search for lower states, in the DFT code (64 atoms): 309 s on 16 vCPUs (Intel Xeon).", "PBEsol states of a free atom in the DFT code (1 atoms): 26 s on 8 vCPUs (AMD EPYC).", "PBEsol points that settle a minimum, and its search for lower states, in the DFT code, 2 runs (65 atoms): 27 to 30 s each on one H100.", "PBEsol points that settle a saddle, and its search for lower states, in the DFT code, 2 runs (65 atoms): 43 to 63 s each on one H100.", "RPBE relaxation of a bulk metal in the DFT code (1 atoms): 6 s on 8 vCPUs (AMD EPYC).", "RPBE relaxation of a clean slab, 2 runs (64 atoms): 18 to 166 s each on 16 vCPUs (AMD EPYC).", "RPBE single point of a clean slab, with the search for lower states, in the DFT code (64 atoms): 341 s on 16 vCPUs (Intel Xeon).", "RPBE states of a free atom in the DFT code (1 atoms): 30 s on 8 vCPUs (AMD EPYC).", "RPBE points that settle a minimum, and its search for lower states, in the DFT code, 2 runs (65 atoms): 27 to 32 s each on one H100.", "RPBE points that settle a saddle, and its search for lower states, in the DFT code, 2 runs (65 atoms): 45 to 59 s each on one H100."]}